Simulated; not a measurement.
{"formula": "Y4PS3", "space_group": "I4/mmm", "property": "Bader charges", "method": {"name": "r²SCAN, with Bader's analysis of the density", "program": "our DFT code", "known_error": "In our tests on over 100 crystals, our DFT code's and VASP's mean charges of an element differed by 0.01 e in the median, and by about 0.3 e at most, in perchlorates, where our DFT code's match a calculation with all the electrons."}, "notes": ["A Bader charge is not an oxidation state: in a salt it's usually smaller, and in an alloy it also counts how the atoms share the space.", "Our own script averages the atoms' charges, and gives any maximum of the density on a bond between two like atoms of a non-metal or metalloid to those atoms.", "Electrons between the atoms, as in an electride, count as an atom's unless the density has a maximum there."], "values": {"mean_charges_e": {"Y": 1.77, "P": -2.1, "S": -1.66}, "mean_basin_volumes_Å3": {"Y": 15.2, "P": 30.0, "S": 27.2}}, "structure": {"cell": {"a": 5.563, "c": 11.145}, "sites": [["Y", "4c", 0, 0.5, 0], ["Y", "4e", 0, 0, 0.2441], ["P", "2a", 0, 0, 0], ["S", "2b", 0, 0, 0.5], ["S", "4d", 0, 0.5, 0.25]], "relaxed_in": "r²SCAN", "starting_structure": "a calculated one from the Alexandria database"}, "ground_state": {"method": "r²SCAN", "program": "our DFT code", "energy_above_hull_meV_per_atom": 0, "magnetic_order": "none"}, "run_times": {"this_property": ["Our DFT code, r²SCAN single point with Bader charges (8 atoms, 600 k-points): 14 s on 4 vCPUs (AMD EPYC)."]}}